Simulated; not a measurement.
{"formula": "TiCoSb", "space_group": "F-43m", "property": "the elastic constants, and the bulk, shear and Young's moduli", "method": {"name": "small strains, starting from the crystal as relaxed in BEEF-vdW", "program": "VASP 6.6.1", "run_in": "BEEF-vdW", "as_run": ["VASP strained the relaxed crystal, in BEEF-vdW."], "in_general": "The cell is strained slightly along each independent direction, its atoms are relaxed, and the elastic constants are read from the stresses, in the ground state's own method and magnetic order. The moduli are Hill's means for a dense polycrystal at 0 K. They say how a perfect crystal gives at first, and nothing of when it yields or breaks. Our DFT code, VASP or ABINIT gives the forces and stresses, and our own scripts fit the constants to them. Outside our DFT code they also relax the atoms, and they correct VASP's stress for its cutoff."}, "notes": ["VASP strained the relaxed crystal, in BEEF-vdW."], "values": {"bulk_modulus_in_GPa": 137, "shear_modulus_in_GPa": 74, "Young's_modulus_in_GPa": 188}, "structure": {"cell": {"a": 5.907}, "sites": [["Ti", "4a", 0, 0, 0], ["Co", "4c", 0.25, 0.25, 0.25], ["Sb", "4b", 0.5, 0.5, 0.5]], "relaxed_in": "BEEF-vdW", "starting_structure": "a calculated one from the Materials Project"}, "notes_on_the_results": {"notes": ["Elastic constants in GPa (atoms relaxed under strains of about 1%): C₁₁ = 252, C₁₂ = 80.3, C₄₄ = 67.3.", "A polycrystal, by Hill's mean: bulk modulus 137 GPa, shear modulus 74.1 GPa, Young's modulus 188 GPa, Poisson's ratio 0.27."]}, "run_times": {"this_calculation": ["The learned potential PET-OMat, finite-difference Hessian to precondition DFT's relaxation, 2 runs (3 atoms): 8 to 9 s each on 4 vCPUs (AMD EPYC).", "VASP, BEEF-vdW relaxation in a fixed cell for the elastic constants, 2 runs (3 atoms, 7×7×7 k-mesh, 3 steps): 70 to 98 s each on 16 vCPUs.", "Together these used 46 vCPU-minutes."]}}